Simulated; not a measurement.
{"formula": "BiCuIn4Se8", "space_group": "R3m", "property": "electric field gradients and quadrupole couplings", "method": {"name": "r²SCAN+rVV10", "program": "dft", "known_error": "In our tests on 74 crystals, 83 quadrupole couplings of various elements lay typically 10% from the measured ones, and within 25% four times in five, though small ones can be far off."}, "notes": ["The gradients are for atoms at rest. Vzz is the tensor's principal value of largest size. A coupling is the size of eQVzz/h, for the isotope's tabulated quadrupole moment Q (Stone, IAEA, INDC(NDS)-0833, 2021, and for Bi arXiv:2503.19488). A site's number counts its element's sites in the structure's order. The gradients are calculated with harder PAW data than usual, which can change the gradients at elements other than Bi by about a tenth.", "Spin–orbit coupling is left out, which can move the gradients at and beside Bi and In. In our tests it moved some heavy elements' by next to nothing, and Bi's in Bi₂Se₃ by over half.", "The remaining notes are on the crystal's structure and ground state.", "r²SCAN+rVV10 puts Cu's and Ag's filled d levels too high, so such a compound's gap is typically 0.6 to 1.1 eV too narrow, and can close."], "caution": "Some of these results are doubtful; see the notes after them.", "values": {"sites": {"Bi": {"Vzz_1e21_V_per_m2": -4.39, "asymmetry": 0.0, "Vzz_axis": "along c", "isotope": "209Bi", "quadrupole_coupling_size_MHz": 44.8, "highest_NQR_line_MHz": 7.47}, "Cu": {"Vzz_1e21_V_per_m2": -0.98, "asymmetry": 0.0, "isotope": "63Cu", "quadrupole_coupling_size_MHz": 5.2, "highest_NQR_line_MHz": 2.6}, "In1": {"Vzz_1e21_V_per_m2": -1.29, "asymmetry": 0.0, "isotope": "115In", "quadrupole_coupling_size_MHz": 24.0, "highest_NQR_line_MHz": 4.0}, "In2": {"Vzz_1e21_V_per_m2": -1.51, "asymmetry": 0.82, "isotope": "115In", "quadrupole_coupling_size_MHz": 28.2, "highest_NQR_line_MHz": 4.43}, "Se1": {"Vzz_1e21_V_per_m2": 3.54, "asymmetry": 0.0}, "Se2": {"Vzz_1e21_V_per_m2": 17.9, "asymmetry": 0.0}, "Se3": {"Vzz_1e21_V_per_m2": -5.95, "asymmetry": 0.98}, "Se4": {"Vzz_1e21_V_per_m2": 17.7, "asymmetry": 0.4}}}, "structure": {"cell": {"a": 8.031, "c": 19.587}, "sites": [["Bi", "3a", 0, 0, 0], ["Cu", "3a", 0, 0, 0.3696], ["In", "3a", 0, 0, 0.6199], ["In", "9b", 0.1759, 0.8241, 0.8259], ["Se", "3a", 0, 0, 0.243], ["Se", "3a", 0, 0, 0.7543], ["Se", "9b", 0.1695, 0.8305, 0.0824], ["Se", "9b", 0.1732, 0.8268, 0.5702]], "relaxed_in": "r²SCAN+rVV10", "starting_structure": "a calculated one from the Alexandria database"}, "ground_state": {"method": "r²SCAN+rVV10", "program": "dft", "energy_above_hull_meV_per_atom": 32, "magnetic_order": "none"}, "notes_on_the_results": {"notes": ["By Löwdin's projections, Bi's p orbital along the axis of Vzz holds 0.76 electrons, and the two across it 0.76 each on average. These counts move charge from anions to cations, so they compare only between sites with like neighbours, and to about 0.03 electron. In our tests an imbalance of under 0.2 electron followed the gradient poorly.", "At Cu, In1, In2, Se1, Se2, Se3 and Se4, a coarser mesh of k-points may change the gradient by up to a quarter, or by 0.04 × 10²¹ V/m² where it is small.", "Where the asymmetry is near 1, Vzz's sign and axis say little."]}, "run_times": {"this_property": ["r²SCAN+rVV10 single point with electric field gradients, 2 runs (14 atoms, 800 eV cutoff): 64 s (6×6×6 k-mesh) and 80 s (8×8×8 k-mesh) on 16 vCPUs (AMD EPYC).", "r²SCAN+rVV10 single point (14 atoms, 6×6×6 k-mesh): 29 s on 16 vCPUs (AMD EPYC).", "Together these used 46 vCPU-minutes."]}}